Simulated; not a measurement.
{"formula": "Ba(O2)2", "space_group": "C2/c", "property": "magnetic ground state among collinear orders", "method": {"name": "r²SCAN", "program": "dft", "known_error": "On oxides and halides that come out as metals without a U in our tests, it told rightly whether a magnet has a net moment or is an antiferromagnet in 25 of 44, and gave moments to 32 of 38 that have no magnetic order. Its competing phases and elements may have used one too. Put on one zero, their energies agreed within 0.13 meV per atom in nine of ten, but about one magnetic run in fifty ended in another state."}, "notes": ["The moments are spins alone, and a site's is that within a sphere whose radius is about 0.4 of its atom's shortest bond.", "A label such as O1 counts that element's sites, in the structure's order.", "r²SCAN can give a metal moments that are too large, or that the real one lacks, and can choose the wrong order."], "caution": "Some of these results are doubtful; see the notes after them.", "structure": {"cell": {"a": 5.113, "b": 8.391, "c": 6.74, "beta": 91.89}, "sites": [["Ba", "4e", 0, 0.149, 0.25], ["O", "8f", 0.0636, 0.1685, 0.6617], ["O", "8f", 0.0909, 0.4586, 0.0419]], "relaxed_in": "r²SCAN", "starting_structure": "a calculated one from the Alexandria database"}, "values": {"magnetic_order": "ferromagnetic", "kind_of_order_is_decided_in_this_method": false, "net_moment_μB_per_formula_unit": 2.0, "magnetisation_T": 0.32, "site_moments_μB": {"O1": 0.23, "O2": 0.42}, "spin_polarisation_at_fermi_level_percent": -100, "whole_band_gap_of_the_insulating_spin_eV": 4.67, "list_of_orders": [{"order": "parallel spins", "energy_meV_per_magnetic_atom": 0}, {"order": "spins opposed in none of the O1–O2 pairs at 2.74 Å, all at 2.88 Å, half at 2.89 Å and half of the O1–O1 pairs at 3.25 Å", "energy_meV_per_magnetic_atom": 7.8}, {"order": "spins opposed in half of the O1–O2 pairs at 2.74 Å, half at 2.88 Å, none at 2.89 Å and half of the O1–O1 pairs at 3.25 Å", "energy_meV_per_magnetic_atom": 8.9}]}, "ground_state": {"method": "r²SCAN", "program": "dft", "energy_above_hull_meV_per_atom": 58}, "notes_on_the_results": {"notes": ["By their coarse meshes of k-points, the list's energies can be several meV off.", "The polarisation is averaged over about 0.1 eV, and is negative since it favours the minority spin.", "The magnetic order is undecided, since the lowest states are too close to rank with confidence. One of them has opposed spins and no net moment, and the values are for another.", "This is the lowest state found from 11 collinear starts. The list's distances and energies, per O, are from rougher runs with fewer k-points, on the structure relaxed from parallel spins. With the two compared states relaxed and with the full k-points, the best other state (spins opposed in half of the O1–O2 pairs at 2.74 Å, half at 2.88 Å, none at 2.89 Å and half of O1–O1 at 3.25 Å) lies 3.2 meV per O higher. The list leaves out further states, from +9.8 up.", "The best other state, which lay at +8.9 meV per O in the rougher runs, has relaxed into a structure that differs from the ground state's by a strain of up to 2.7% and shifts of up to 0.06 Å. A start with parallel spins that is relaxed from there reaches no clearly lower form.", "It is a half-metal, with its gap in the majority spin. The crystal's O₂ or O₃ groups have unpaired electrons, which r²SCAN spreads into a band. The superoxides of K, Rb and Cs are really insulators (Kováčik et al., 2012, arXiv:1206.1423), and this crystal may well be one too."]}}